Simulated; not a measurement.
{"formula": "CsCmS4", "space_group": "P4/nbm", "property": "band gap", "method": {"name": "HSE06, without phonons or spin–orbit coupling, but for the values that name the coupling", "program": "dft", "known_error": "We have no test on such magnets, and in our tests on four magnetic dioxides of actinides HSE06 missed the measured gap by 0.3 eV on average."}, "notes": ["HSE06's band edges were sought on its k-mesh, at points where the ground state's bands lie at or near their edges, and where its own levels pointed to a narrower gap. So a place that symmetry doesn't fix is usually taken from those bands, and is only rough.", "That is with the moments along c, and is only an estimate, since a magnet's band edges may be other states in the two methods.", "Coordinates of k are in the reciprocal axes of the conventional cell.", "The remaining notes are on the crystal's structure and ground state.", "Nearly all the compounds of Cm from which the hull is built are copies of like elements' compounds, so a missing competing phase is likelier than usual.", "r²SCAN+rVV10 can choose the wrong magnetic order, or give one to a crystal that really has none."], "values": {"band_gap_eV": 2.11, "gap_type": "indirect", "valence_top_at": "Γ", "conduction_bottom_at": "near k = (0.29, 0.29, 0)", "least_direct_gap_eV": 2.42, "least_direct_gap_at": "Γ", "band_gap_with_spin_orbit_eV": 2.06}, "structure": {"origin_choice": 2, "cell": {"a": 6.015, "c": 8.611}, "sites": [["Cs", "2a", 0.25, 0.25, 0], ["Cm", "2b", 0.25, 0.25, 0.5], ["S", "8m", 0.1263, 0.8737, 0.3087]], "relaxed_in": "r²SCAN+rVV10", "starting_structure": "a guess, made by putting other elements into another crystal's structure, with its cell estimated from like compounds, by learned potentials and a fit to DFT's volumes"}, "ground_state": {"method": "r²SCAN+rVV10", "program": "dft", "energy_above_hull_meV_per_atom": 9, "band_gap_eV": 1.46, "band_gap_with_spin_orbit_eV": 1.42, "magnetic_order": "antiferromagnetic"}, "notes_on_the_results": {"notes": ["The gap with spin–orbit coupling is HSE06's, less the 0.05 eV that the coupling takes from the gap in r²SCAN+rVV10 on this structure."]}, "run_times": {"this_property": ["HSE06 single point with band energies (12 atoms, 32 k-points, bands at 1 k-point, spin-polarised): 2.9 min on 16 vCPUs (Intel Xeon)."]}}